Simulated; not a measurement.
{"formula": "La3O2F5", "space_group": "Pnma", "property": "electric field gradients and quadrupole couplings", "method": {"name": "r²SCAN", "program": "dft", "known_error": "In our tests on 74 crystals, 83 quadrupole couplings of various elements lay typically 10% from the measured ones, and within 25% four times in five, though small ones can be far off."}, "notes": ["The gradients are for atoms at rest. Vzz is the tensor's principal value of largest size. A coupling is the size of eQVzz/h, for the isotope's tabulated quadrupole moment Q (Stone, IAEA, INDC(NDS)-0833, 2021). A site's number counts its element's sites in the structure's order.", "The remaining notes are on the crystal's structure and ground state.", "The gap of a halide in r²SCAN is typically 25 to 35% too narrow, by our tests."], "caution": "Some of these results are doubtful; see the notes after them.", "structure": {"cell": {"a": 5.9, "b": 17.924, "c": 5.836}, "sites": [["La", "4c", 0.2454, 0.25, 0.0372], ["La", "8d", 0.2081, 0.5951, 0.9685], ["O", "8d", 0.0128, 0.1664, 0.2843], ["F", "4c", 0.3431, 0.25, 0.6196], ["F", "8d", 0.0619, 0.0086, 0.2384], ["F", "8d", 0.1495, 0.1279, 0.8373]], "relaxed_in": "r²SCAN", "starting_structure": "a guess, made by putting other elements into another crystal's structure, and relaxing or resizing it with learned potentials"}, "values": {"sites": {"La1": {"Vzz_1e21_V_per_m2": 8.93, "asymmetry": 0.28, "Vzz_axis": "at 84° to its shortest bond (to O)", "isotope": "139La", "quadrupole_coupling_size_MHz": 44.5, "highest_NQR_line_MHz": 9.45}, "La2": {"Vzz_1e21_V_per_m2": -10.7, "asymmetry": 0.94, "Vzz_axis": "at 22° to its shortest bond (to O)", "isotope": "139La", "quadrupole_coupling_size_MHz": 53.1, "highest_NQR_line_MHz": 10.3}, "O": {"Vzz_1e21_V_per_m2": 0.67, "asymmetry": 0.85, "isotope": "17O", "quadrupole_coupling_size_MHz": 0.416, "highest_NQR_line_MHz": 0.113}, "F1": {"Vzz_1e21_V_per_m2": 0.89, "asymmetry": 0.98}, "F2": {"Vzz_1e21_V_per_m2": -0.73, "asymmetry": 0.62}, "F3": {"Vzz_1e21_V_per_m2": -1.7, "asymmetry": 0.96}}}, "ground_state": {"method": "r²SCAN", "program": "dft", "energy_above_hull_meV_per_atom": 18, "magnetic_order": "none"}, "notes_on_the_results": {"notes": ["Where the asymmetry is near 1, Vzz's sign and axis say little."]}, "run_times": {"this_property": ["r²SCAN single point with electric field gradients (40 atoms, 80 k-points): 24 s on 16 vCPUs (AMD EPYC)."]}}